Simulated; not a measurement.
{"formula": "Sc3Mg2Zr2", "space_group": "Cmmm", "property": "electric field gradients and quadrupole couplings", "method": {"name": "r²SCAN", "program": "dft", "known_error": "In our tests on 74 crystals, 83 quadrupole couplings of various elements lay typically 10% from the measured ones, and within 25% four times in five, though small ones can be far off."}, "notes": ["The gradients are for atoms at rest. Vzz is the tensor's principal value of largest size. A coupling is the size of eQVzz/h, for the isotope's tabulated quadrupole moment Q (Stone, IAEA, INDC(NDS)-0833, 2021). A site's number counts its element's sites in the structure's order."], "caution": "Some of these results are doubtful; see the notes after them.", "values": {"sites": {"Sc1": {"Vzz_1e21_V_per_m2": -0.36, "asymmetry": 0.58, "Vzz_axis": "along a", "isotope": "45Sc", "quadrupole_coupling_size_MHz": 1.93, "highest_NQR_line_MHz": 0.399}, "Sc2": {"Vzz_1e21_V_per_m2": -0.79, "asymmetry": 0.22, "Vzz_axis": "along c (towards a neighbouring Sc)", "isotope": "45Sc", "quadrupole_coupling_size_MHz": 4.22, "highest_NQR_line_MHz": 0.9}, "Mg": {"Vzz_1e21_V_per_m2": -1.12, "asymmetry": 0.56, "isotope": "25Mg", "quadrupole_coupling_size_MHz": 5.37, "highest_NQR_line_MHz": 1.53}, "Zr": {"Vzz_1e21_V_per_m2": 6.07, "asymmetry": 0.36, "isotope": "91Zr", "quadrupole_coupling_size_MHz": 25.8, "highest_NQR_line_MHz": 7.56}}}, "structure": {"cell": {"a": 4.957, "b": 21.402, "c": 3.14}, "sites": [["Sc", "2a", 0, 0, 0], ["Sc", "4i", 0, 0.1498, 0], ["Mg", "4j", 0, 0.427, 0.5], ["Zr", "4j", 0, 0.2778, 0.5]], "relaxed_in": "r²SCAN", "starting_structure": "a calculated one from the Alexandria database"}, "ground_state": {"method": "r²SCAN", "program": "dft", "energy_above_hull_meV_per_atom": 46, "magnetic_order": "none"}, "notes_on_the_results": {"notes": ["At Mg and Zr, a coarser mesh of k-points may change the gradient by up to a quarter, or by 0.04 × 10²¹ V/m² where it is small."]}, "run_times": {"this_property": ["r²SCAN single point with electric field gradients, 2 runs (7 atoms): 6 s (1,200 k-points) and 14 s (2,400 k-points) on 16 vCPUs (AMD EPYC)."]}}